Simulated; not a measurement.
{"formula": "Y3C4", "space_group": "P4/mnc", "property": "phonon spectrum", "method": {"name": "harmonic phonons by finite displacements in r²SCAN", "program": "The DFT code for the forces and phonopy 4.13 for the interpolation, with our own scripts for the force constants and sums", "known_error": "In our tests on crystals that r²SCAN makes metals without moments, the entropy at 298 K was typically 2% from the measured one and at worst 13% too low (13 crystals), the highest optical frequency at Γ, without any longitudinal shift, typically 4% and at worst 14% (14), and the zone's boundary wasn't tested."}, "notes": ["The force constants are from frozen waves at 6 distinct wavevectors, on a superlattice that is at least 16 Å across. The softest waves were calculated again with more k-points.", "The electrons are smeared by 0.15 eV, which weakens any anomaly that comes from the Fermi surface.", "The sums over the modes are given whether or not the crystal survives to each temperature, and leave out anharmonicity, thermal expansion and the electrons' part.", "The k-points can move a metal's low modes far: in our tests a denser mesh raised one by half in one metal, and made a large imaginary one real in another.", "An instability that the Fermi surface causes between the calculated wavevectors could be missed, as could a weak one to a uniform strain.", "The Debye temperature is that of a Debye spectrum with the same mean frequency, and can lie far from the usual one, which rests on the sound waves.", "The dispersion's lines are in the reciprocal axes of the conventional cell, and run from Γ up to the wave that doubles the primitive cell. A point with * is interpolated, which is least sure for the lowest branches, and can make a real mode imaginary. Only the lowest and the highest modes are listed, and … stands for the rest."], "structure": {"cell": {"a": 8.118, "c": 16.002}, "sites": [["Y", "2a", 0, 0, 0], ["Y", "4e", 0, 0, 0.3127], ["Y", "8h", 0.202, 0.4044, 0], ["Y", "16i", 0.0998, 0.7117, 0.1466], ["C", "4e", 0, 0, 0.1573], ["C", "4e", 0, 0, 0.4595], ["C", "8g", 0.3503, 0.8503, 0.25], ["C", "8h", 0.1058, 0.6954, 0], ["C", "16i", 0.0982, 0.3064, 0.3264]], "relaxed_in": "r²SCAN", "starting_structure": "a calculated one from the Materials Project"}, "values": {"has_imaginary_modes": false, "highest_frequency_cm-1": 1675, "optical_frequencies_at_gamma_cm-1": [60, 60, 79, 79, 92, 95, 101, 101, 103, 110, 110, 113, 115, 118, 118, 124, 124, 125, 125, 125, 130, 130, 130, 134, 135, 136, 136, 137, 138, 138, 138, 139, 139, 141, 141, 143, 148, 148, 149, 149, 149, 150, 152, 153, 153, 156, 156, 157, 157, 157, 157, 160, 162, 162, 165, 166, 167, 168, 168, 170, 170, 177, 177, 179, 179, 184, 185, 185, 189, 189, 190, 193, 193, 194, 197, 202, 202, 202, 202, 204, 212, 214, 214, 218, 220, 220, 221, 222, 225, 225, 230, 235, 235, 243, 250, 272, 272, 278, 278, 284, 284, 288, 288, 290, 290, 293, 293, 319, 320, 327, 327, 329, 330, 332, 333, 333, 335, 335, 335, 354, 354, 355, 356, 356, 358, 360, 366, 366, 367, 369, 369, 375, 377, 380, 383, 389, 389, 390, 390, 391, 397, 397, 407, 420, 420, 423, 423, 430, 435, 437, 437, 437, 441, 441, 451, 465, 466, 470, 470, 477, 477, 514, 514, 522, 523, 528, 533, 551, 551, 554, 558, 558, 576, 586, 586, 587, 587, 594, 597, 599, 600, 613, 613, 615, 615, 615, 616, 619, 623, 1076, 1076, 1077, 1078, 1078, 1078, 1080, 1082, 1554, 1599, 1599, 1604, 1610, 1610, 1610, 1610, 1662, 1675], "frequencies_at_zone_boundary_cm-1": {"Z": [35, 35, 35, 35, 64, 64, 94, 94, 94, 94, 102, 102, 114, 114, 117, 117, 117, 117, 122, 122, 122, 122, 130, 130, 132, 132, 132, 132, 135, 135, 137, 137, 139, 139, 141, 141, 141, 141, 144, 144, 146, 146, 150, 150, 152, 152, 152, 152, 153, 153, 156, 156, 156, 156, 156, 156, 165, 165, 165, 165, 167, 167, 175, 175, 178, 178, 178, 178, 184, 184, 188, 188, 188, 188, 194, 194, 200, 200, 200, 200, 209, 209, 209, 209, 211, 211, 217, 217, 218, 218, 227, 227, 228, 228, 228, 228, 249, 249, 275, 275, 275, 275, 287, 287, 287, 287, 290, 290, 290, 290, 319, 319, 328, 328, 328, 328, 334, 334, 334, 334, 335, 335, 355, 355, 355, 355, 357, 357, 362, 362, 367, 367, 367, 367, 375, 375, 384, 384, 386, 386, 394, 394, 394, 394, 400, 400, 421, 421, 421, 421, 431, 431, 439, 439, 439, 439, 454, 454, 466, 466, 474, 474, 474, 474, 498, 498, 531, 531, 532, 532, 555, 555, 555, 555, 566, 566, 587, 587, 587, 587, 596, 596, 598, 598, 614, 614, 614, 614, 616, 616, 621, 621, 1077, 1077, 1077, 1077, 1077, 1077, 1081, 1081, 1576, 1576, 1601, 1601, 1610, 1610, 1610, 1610, 1671, 1671], "X": [66, 66, 79, 79, 79, 79, 96, 96, 100, 100, 105, 105, 107, 107, 110, 110, 119, 119, 120, 120, 126, 126, 127, 127, 133, 133, 133, 133, 135, 135, 138, 138, 141, 141, 141, 141, 144, 144, 147, 147, 148, 148, 148, 148, 152, 152, 153, 153, 154, 154, 157, 157, 162, 162, 163, 163, 164, 164, 170, 170, 172, 172, 173, 173, 174, 174, 177, 177, 179, 179, 182, 182, 186, 186, 193, 193, 197, 197, 198, 198, 202, 202, 202, 202, 211, 211, 212, 212, 222, 222, 223, 223, 229, 229, 238, 238, 248, 248, 297, 297, 298, 298, 306, 306, 309, 309, 317, 317, 319, 319, 327, 327, 328, 328, 331, 331, 331, 331, 338, 338, 341, 341, 346, 346, 357, 357, 358, 358, 362, 362, 366, 366, 369, 369, 379, 379, 379, 379, 385, 385, 402, 402, 405, 405, 405, 405, 409, 409, 419, 419, 425, 425, 432, 432, 438, 438, 440, 440, 462, 462, 466, 466, 480, 480, 515, 515, 525, 525, 526, 526, 550, 550, 558, 558, 567, 567, 588, 588, 589, 589, 594, 594, 601, 601, 615, 615, 615, 615, 617, 617, 621, 621, 1076, 1076, 1078, 1078, 1078, 1078, 1081, 1081, 1566, 1566, 1606, 1606, 1608, 1608, 1636, 1636, 1645, 1645], "R": [74, 74, 76, 76, 82, 82, 88, 88, 102, 102, 107, 107, 110, 110, 112, 112, 119, 119, 124, 124, 124, 124, 127, 127, 131, 131, 132, 132, 136, 136, 137, 137, 139, 139, 139, 139, 142, 142, 146, 146, 146, 146, 149, 149, 150, 150, 152, 152, 156, 156, 157, 157, 157, 157, 161, 161, 164, 164, 169, 169, 169, 169, 173, 173, 175, 175, 176, 176, 179, 179, 185, 185, 185, 185, 194, 194, 200, 200, 201, 201, 203, 203, 205, 205, 212, 212, 218, 218, 219, 219, 221, 221, 222, 222, 237, 237, 250, 250, 297, 297, 297, 297, 306, 306, 308, 308, 317, 317, 319, 319, 327, 327, 328, 328, 330, 330, 333, 333, 339, 339, 340, 340, 346, 346, 357, 357, 357, 357, 361, 361, 367, 367, 373, 373, 374, 374, 379, 379, 386, 386, 403, 403, 404, 404, 406, 406, 409, 409, 419, 419, 421, 421, 432, 432, 439, 439, 455, 455, 455, 455, 466, 466, 480, 480, 502, 502, 525, 525, 535, 535, 553, 553, 559, 559, 564, 564, 588, 588, 589, 589, 596, 596, 598, 598, 615, 615, 615, 615, 619, 619, 619, 619, 1077, 1077, 1077, 1077, 1080, 1080, 1080, 1080, 1566, 1566, 1606, 1606, 1608, 1608, 1637, 1637, 1645, 1645], "M": [78, 78, 88, 88, 91, 91, 99, 99, 103, 103, 107, 107, 109, 109, 117, 117, 118, 118, 119, 119, 120, 120, 122, 122, 130, 130, 133, 133, 136, 136, 139, 139, 139, 139, 140, 140, 140, 140, 142, 142, 150, 150, 154, 154, 157, 157, 159, 159, 161, 161, 162, 162, 162, 162, 164, 164, 165, 165, 165, 165, 169, 169, 170, 170, 176, 176, 180, 180, 182, 182, 185, 185, 192, 192, 194, 194, 195, 195, 200, 200, 202, 202, 205, 205, 209, 209, 212, 212, 213, 213, 218, 218, 228, 228, 236, 236, 242, 242, 295, 295, 296, 296, 302, 302, 321, 321, 322, 322, 322, 322, 323, 323, 327, 327, 328, 328, 335, 335, 340, 340, 344, 344, 356, 356, 360, 360, 361, 361, 364, 364, 365, 365, 367, 367, 368, 368, 375, 375, 403, 403, 404, 404, 404, 404, 405, 405, 417, 417, 423, 423, 426, 426, 439, 439, 444, 444, 446, 446, 449, 449, 466, 466, 472, 472, 516, 516, 517, 517, 525, 525, 553, 553, 558, 558, 568, 568, 589, 589, 590, 590, 595, 595, 602, 602, 613, 613, 613, 613, 621, 621, 624, 624, 1077, 1077, 1077, 1077, 1079, 1079, 1080, 1080, 1563, 1563, 1620, 1620, 1621, 1621, 1623, 1623, 1633, 1633], "A": [83, 83, 83, 83, 101, 101, 102, 102, 106, 106, 106, 106, 107, 107, 112, 112, 115, 115, 118, 118, 125, 125, 125, 125, 129, 129, 129, 129, 129, 129, 135, 135, 139, 139, 143, 143, 145, 145, 145, 145, 149, 149, 152, 152, 152, 152, 159, 159, 159, 159, 163, 163, 163, 163, 163, 163, 167, 167, 167, 167, 168, 168, 176, 176, 176, 176, 179, 179, 179, 179, 182, 182, 188, 188, 196, 196, 196, 196, 198, 198, 203, 203, 208, 208, 208, 208, 208, 208, 214, 214, 226, 226, 228, 228, 228, 228, 244, 244, 295, 295, 296, 296, 302, 302, 321, 321, 321, 321, 323, 323, 323, 323, 326, 326, 329, 329, 337, 337, 337, 337, 344, 344, 358, 358, 358, 358, 364, 364, 364, 364, 364, 364, 368, 368, 368, 368, 374, 374, 403, 403, 403, 403, 405, 405, 405, 405, 420, 420, 420, 420, 429, 429, 430, 430, 445, 445, 445, 445, 461, 461, 469, 469, 469, 469, 500, 500, 516, 516, 536, 536, 553, 553, 563, 563, 563, 563, 589, 589, 589, 589, 598, 598, 598, 598, 613, 613, 613, 613, 622, 622, 623, 623, 1077, 1077, 1078, 1078, 1078, 1078, 1078, 1078, 1564, 1564, 1620, 1620, 1620, 1620, 1622, 1622, 1633, 1633]}, "dispersion_cm-1": {"(ζ, 0, 0)": {"ζ = 0": [0, 0, 0, 60, 60, 79, 79, 92, 95, 101, 101, 103, 110, 110, 113, 115, 118, 118, 124, 124, 125, 125, 125, 130, "…", 1604, 1610, 1610, 1610, 1610, 1662, 1675], "ζ = 1/4*": [35, 43, 67, 72, 73, 81, 88, 88, 94, 100, 101, 107, 109, 109, 114, "…", 1610, 1618, 1623, 1655, 1666], "ζ = 1/2": [66, 66, 79, 79, 79, 79, 96, 96, 100, 100, 105, 105, 107, 107, 110, 110, 119, 119, 120, 120, 126, 126, 127, 127, 133, 133, 133, 133, 135, 135, "…", 1566, 1566, 1606, 1606, 1608, 1608, 1636, 1636, 1645, 1645]}, "(ζ, ζ, 0)": {"ζ = 0": [0, 0, 0, 60, 60, 79, 79, 92, 95, 101, 101, 103, 110, 110, 113, 115, 118, 118, 124, 124, 125, 125, 125, 130, "…", 1604, 1610, 1610, 1610, 1610, 1662, 1675], "ζ = 1/4*": [49, 60, 75, 81, 82, 90, 94, 95, 95, 100, 102, 105, 106, 112, 112, "…", 1616, 1617, 1624, 1648, 1659], "ζ = 1/2": [78, 78, 88, 88, 91, 91, 99, 99, 103, 103, 107, 107, 109, 109, 117, 117, 118, 118, 119, 119, 120, 120, 122, 122, 130, 130, 133, 133, 136, 136, "…", 1563, 1563, 1620, 1620, 1621, 1621, 1623, 1623, 1633, 1633]}, "(0, 0, ζ)": {"ζ = 0": [0, 0, 0, 60, 60, 79, 79, 92, 95, 101, 101, 103, 110, 110, 113, 115, 118, 118, 124, 124, 125, 125, 125, 130, "…", 1604, 1610, 1610, 1610, 1610, 1662, 1675], "ζ = 1/4*": [18, 18, 35, 51, 51, 84, 85, 85, 97, 101, 101, 105, 109, 110, 110, 119, 119, 121, 122, 122, 127, 128, 128, "…", 1603, 1610, 1610, 1610, 1610, 1665, 1674], "ζ = 1/2": [35, 35, 35, 35, 64, 64, 94, 94, 94, 94, 102, 102, 114, 114, 117, 117, 117, 117, 122, 122, 122, 122, 130, 130, 132, 132, 132, 132, 135, 135, 137, 137, 139, 139, 141, 141, 141, 141, 144, 144, 146, 146, "…", 1081, 1081, 1576, 1576, 1601, 1601, 1610, 1610, 1610, 1610, 1671, 1671]}}, "density_of_states": {"bin_width_cm-1": 100, "percent_of_modes": [4, 34, 11, 18, 11, 9, 4, 0, 0, 0, 4, 0, 0, 0, 0, 1, 4]}, "mean_frequency_cm-1": 386, "mean_frequency_by_element_cm-1": {"Y": 166, "C": 550}, "debye_temperature_of_the_mean_frequency_K": 740, "widest_gap_cm-1": 472, "branch_groups": [{"branches": 98, "range_cm-1": [0, 250], "kinetic_energy_percent": {"Y": 89, "C": 11}}, {"branches": 66, "range_cm-1": [272, 480], "kinetic_energy_percent": {"C": 96}}, {"branches": 6, "range_cm-1": [498, 536], "kinetic_energy_percent": {"C": 96}}, {"branches": 6, "range_cm-1": [550, 576], "kinetic_energy_percent": {"C": 98}}, {"branches": 8, "range_cm-1": [586, 602], "kinetic_energy_percent": {"C": 100}}, {"branches": 8, "range_cm-1": [613, 624], "kinetic_energy_percent": {"C": 99}}, {"branches": 8, "range_cm-1": [1076, 1082], "kinetic_energy_percent": {"C": 100}}, {"branches": 10, "range_cm-1": [1554, 1675], "kinetic_energy_percent": {"C": 100}}], "zero_point_energy_meV_per_atom": 71.7, "vibrational_free_energy_meV_per_atom": {"50 K": 72, "100 K": 70, "200 K": 60, "298 K": 42, "600 K": -48, "1000 K": -222}, "vibrational_entropy_J_per_K_mol_atoms": {"50 K": 1.2, "100 K": 5.2, "200 K": 13.8, "298 K": 20.8, "600 K": 35.5, "1000 K": 47.4}, "isochoric_heat_capacity_J_per_K_mol_atoms": {"50 K": 3.1, "100 K": 8.9, "200 K": 15.8, "298 K": 19.1, "600 K": 22.6, "1000 K": 23.9}, "isochoric_specific_heat_at_298_K_J_per_g_K": 0.424, "mean_on_site_force_constant_N_per_m": {"Y": 165, "C": 317}, "rms_displacement_along_one_axis_at_298_K_Å": {"Y": 0.067, "C": 0.085}, "rms_displacement_along_one_axis_at_0_K_Å": {"Y": 0.036, "C": 0.061}, "rms_displacement_by_axis_at_298_K_Å": {"Y": {"c": 0.07, "perpendicular to c": 0.066}, "C": {"c": 0.096, "perpendicular to c": 0.08}}}, "ground_state": {"method": "r²SCAN", "program": "dft", "energy_above_hull_meV_per_atom": 0, "magnetic_order": "none"}, "notes_on_the_results": {"notes": ["The zone's boundary is listed only where a wave doubles the cell. The softest mode there has 86% of its kinetic energy on Y and 14% on C, and moves the atoms mostly perpendicular to c."]}, "run_times": {"this_property": ["r²SCAN single point, 148 runs: from 46 s (70 atoms, 64 k-points) to 16 min (140 atoms, 64 k-points) on 16 vCPUs, summing to 11 h.", "phonopy, phonon spectrum and thermal properties from given force constants (70 atoms): 3 s on 4 vCPUs (AMD EPYC).", "phonopy, phonon density of states from given force constants (70 atoms): 2 s on 4 vCPUs (AMD EPYC).", "phonopy, phonon dispersion from given force constants (70 atoms): 2 s on 4 vCPUs (AMD EPYC).", "Together these used 179 vCPU-hours."]}}